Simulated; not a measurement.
{"property": "how strain changes a hop's barrier", "host": "polar orthorhombic HfO2", "formula": "HfO2", "defect": "S on a site of O paired with a vacancy of O", "symbol": "S_O–v_O", "method": "Plane-wave PAW DFT, in a supercell of 144 sites with one k-point away from Γ, Gaussian smearing of 0.01 eV and no symmetry, at 0 K and without vibrations, dispersion or spin–orbit coupling. The starts are the lowest form and the highest saddle of the lowest path for long-range travel that a search with elastic bands had found in r²SCAN, without strain and with an older build. That path keeps the vacancy within 4.3 Å of the guest. r²SCAN relaxed the atoms to 0.005 eV/Å without strain, and to 0.01 at each strain of the series. The saddle, to twice those forces, came from a minimum-mode search that tested its curvature and order once but not its ends, and was mostly followed by relaxations across that mode and our own Newton steps along it. HSE06 and PBEsol each moved the atoms again, without strain. Each method has its own lattice and elastic constants, and its cutoff's middle is 570 eV in r²SCAN, 510 eV in HSE06 and 510 eV in PBEsol. Each relaxed cell was searched for lower electronic states. A strained one starts from the unstrained structure and magnetic order, so another form may come lower under strain. Dipoles come from the stress less the perfect supercell's, averaged over the defect's own symmetry.", "known_error": "This kind missed its check against measurements. The main methods missed five measured migration volumes, all small, by 93% of their mean size on average. Only one was in a host with a gap, germanium, where r²SCAN has the right sign but over twice the size. No saddle's anisotropy was checked. A migration volume can depend on the supercell's size, mostly in oxides and Ge. In r²SCAN a larger supercell changed 13 of 77 migration volumes by over 10% and 0.5 Å³, with a median of 19% among those. Ten of them were among the 32 in oxides, and two among the five in Ge.", "definitions": "Strain and stress are positive in tension. The conventional cell's a lies along x and its b in the plane of x and y, and tensors are listed as xx, yy, zz, yz, xz and xy. The elastic dipole is minus the formation energy's slope in the strain, with the atoms' chemical potentials fixed. The relaxation volume is that energy's slope in the pressure, where 1 Å³ is 6.24 meV/GPa. It's the crystal's change of volume at a fixed number of sites. An atom's listed neighbours are only its nearest, and may leave out bonds that are over about a tenth longer. So these volumes and the series leave out the new site that a vacancy's atom may take elsewhere, which its formation volume and enthalpy would include. The barrier is the saddle's energy over the lowest form's, which needn't lie beside it, and leaves out the defect's formation. The migration dipole is the saddle's less the mean over the lowest form's orientations, and a positive migration volume means that pressure raises the barrier. Under biaxial strain the crystal is a film on the named plane with a free face, and under uniaxial stress a bar along the named direction with free sides, both by linear elasticity.", "notes": ["Another saddle on the path lay within 0.15 eV of this one, and could become the highest under strain.", "Another form lay within 0.15 eV of the lowest, and could fall below it under strain.", "Another path's top lay within 0.15 eV of this saddle, and could come lower under strain.", "This charge needn't be the stable one at a given Fermi level.", "Without strain, one such path runs only along one line, or any equivalent one, and the search found none as low that spreads further.", "At a volume change of -1.5% in r²SCAN, the saddle may have changed its form, as an atom moved 0.36 Å, its spin moved and its energy is 157 meV lower than the stresses account for.", "At a volume change of -1.5% in r²SCAN, the search took the saddle to another electronic state, 0.13 eV lower.", "In r²SCAN the migration volume is 6.7 Å³ by the energies at the two pressures, against 11.1 by the stress, so it's unsure or changes quickly with the volume."], "host_crystal": {"space_group": "Pca2_1", "a_b_c_Å": {"r²SCAN": [5.246, 5.03, 5.059], "HSE06": [5.245, 5.034, 5.061], "PBEsol": [5.228, 5.018, 5.042]}, "volume_per_atom_Å3": {"r²SCAN": 11.12, "HSE06": 11.14, "PBEsol": 11.02}, "bulk_modulus_GPa": {"r²SCAN": 223, "HSE06": 222, "PBEsol": 222}, "elastic_constants_in_r²SCAN_GPa": {"C11": 391, "C12": 149, "C13": 112, "C22": 419, "C23": 134, "C33": 411, "C44": 98, "C55": 94, "C66": 138}, "band_gap_eV": {"r²SCAN": 4.94, "HSE06": 6.09, "PBEsol": 4.34}, "gap_under_pressure_meV_per_GPa": {"r²SCAN": 11.1, "HSE06": 8.8, "PBEsol": 11.4}}, "lowest_form": {"charge": 0, "net_spin_μB": 0, "structure_in_r²SCAN": {"point_group_within_0.1_Å": "1", "in_words": "One S has 3 Hf at 2.37 to 2.46 Å, 3 O at 2.58 to 2.81 Å, 1 Hf at 2.91 Å and 1 Hf at 3.06 Å, and lies 0.54 Å from a site of O, which in the perfect crystal has 3 neighbours at a mean 2.10 Å. A site of O, which in the perfect crystal has 4 neighbours at a mean 2.18 Å, is empty, with 4 Hf at 2.07 to 2.29 Å from its middle. The host's other largest moves are Hf by 0.30 Å.", "nearest_atoms_Å": ["S 0.79 0.85 0.44", "Hf 0.29 -2.16 0.75", "Hf 0.56 0.01 -1.86", "Hf -2.00 -2.23 -1.68", "Hf -2.38 0.21 0.84", "Hf 0.16 3.09 0.91", "Hf 3.04 0.02 0.86", "O 1.89 -1.29 -0.49", "O -1.62 1.98 0.18", "O -0.26 1.94 2.80", "Hf 0.64 0.15 3.26"]}, "Bader_charges_and_volumes_in_r²SCAN": "S -1.21 e and 19.4 Å³; the perfect host's Hf +2.74 e and 9.8 Å³; the perfect host's O -1.37 e and 11.8 Å³", "elastic_dipole_eV": {"r²SCAN": [11.0, 12.1, 6.0, 6.1, 1.1, -9.1], "HSE06": [10.9, 12.2, 6.1, 6.3, 1.3, -9.2], "PBEsol": [10.0, 10.6, 4.5, 5.6, 1.1, -8.5]}, "relaxation_volume_Å3": {"r²SCAN": 6.9, "HSE06": 6.9, "PBEsol": 5.9}}, "saddle": {"charge": 0, "net_spin_μB": 0, "structure_in_r²SCAN": {"point_group_within_0.1_Å": "1", "in_words": "One S has 4 Hf at 2.38 to 2.65 Å and 2 O at 2.60 to 2.69 Å, and lies 0.66 Å from a site of O, which in the perfect crystal has 3 neighbours at a mean 2.10 Å. A site of O, which in the perfect crystal has 3 neighbours at a mean 2.10 Å, is empty, with 3 Hf at 2.26 to 2.31 Å from its middle. The host's other largest moves are O by 0.93 Å, O by 0.36 Å, O by 0.33 Å and Hf by 0.33 Å.", "nearest_atoms_Å": ["S -1.08 -0.14 -0.10", "O 1.47 -1.66 -0.45", "O 1.82 2.14 -0.44", "Hf 0.46 1.13 -1.84", "Hf 3.00 1.14 0.90", "Hf 0.21 -1.80 1.02", "Hf -2.60 1.36 0.94", "Hf -2.05 -1.65 -1.86", "O -0.71 2.40 -0.56", "O -0.38 -0.53 -2.67"]}, "Bader_charges_and_volumes_in_r²SCAN": "S -1.23 e and 21.2 Å³", "elastic_dipole_eV": {"r²SCAN": [20.0, 26.7, 28.7, 3.2, -0.4, -8.2], "HSE06": [21.4, 27.4, 30.3, 2.2, -2.1, -8.0], "PBEsol": [15.9, 21.5, 20.3, 5.8, 3.2, -8.0]}, "relaxation_volume_Å3": {"r²SCAN": 18.0, "HSE06": 18.9, "PBEsol": 13.9}}, "hop": {"largest_moves_between_its_ends": "O by (-0.7, 2.6, 0.5) Å", "barrier_eV": {"r²SCAN": 2.83, "HSE06": 2.9, "PBEsol": 2.61}, "migration_dipole_eV": {"r²SCAN": [9.0, 14.6, 22.7, 3.2, -0.4, -8.2], "HSE06": [10.5, 15.3, 24.2, 2.2, -2.1, -8.0], "PBEsol": [5.9, 10.9, 15.7, 5.8, 3.2, -8.0]}, "migration_volume_Å3": {"r²SCAN": 11.1, "HSE06": 12.0, "PBEsol": 7.9}, "slopes_of_the_barrier": {"meV_per_%_of_biaxial_strain": {"(0 0 1)": {"r²SCAN": -100, "HSE06": -117, "PBEsol": -66}}, "meV_per_%_of_strain_under_uniaxial_stress": {"[1 0 0]": {"r²SCAN": -7, "HSE06": -21, "PBEsol": 7}}}, "classical_rates_with_an_assumed_prefactor_of_1e13_per_s": {"at_400_°C": {"log10_of_hops_per_s": {"r²SCAN": -8.2, "HSE06": -8.7, "PBEsol": -6.5}, "factor_at_1_GPa_of_pressure": {"r²SCAN": 0.3, "HSE06": 0.28, "PBEsol": 0.43}, "range_of_the_methods_in_decades": 2.2}}}, "agreement_of_the_methods": "Each of the defect's volumes and slopes has 3 methods. Of the 5 that aren't close to zero, they differ on the sign of 1 (the uniaxial slope for the barrier on [1 0 0]), and their range is a median 34% of the largest size.", "series_in_r²SCAN": {"hydrostatic_pressure": {"volume_change_%": [-1.5, 0.0, 1.5], "pressure_GPa": [3.49, 0.0, -3.19], "lowest_form": {"change_in_formation_energy_meV": [140, 0, -146], "mean_distance_from_S_to_its_3_nearest_Hf_Å": [2.415, 2.422, 2.431], "mean_distance_from_an_empty_site_of_O_to_its_neighbours_Å": [2.166, 2.182, 2.197]}, "saddle": {"change_in_formation_energy_meV": [172, 0, -394], "mean_distance_from_S_to_its_4_nearest_Hf_Å": [2.471, 2.477, 2.498], "mean_distance_from_an_empty_site_of_O_to_its_neighbours_Å": [2.131, 2.292, 2.316]}, "barrier_eV": [2.866, 2.834, 2.587]}, "biaxial_strain_on_(0 0 1)": {"strain_%": [-2.0, -1.0, 0.0, 1.0, 2.0], "stress_GPa": [-10.48, -5.03, 0.0, 4.53, 8.4], "volume_change_per_unit_strain": 1.4, "lowest_form": {"change_in_formation_energy_meV": [356, 188, 0, -200, -401], "mean_distance_from_S_to_its_3_nearest_Hf_Å": [2.408, 2.415, 2.422, 2.431, 2.442], "mean_distance_from_an_empty_site_of_O_to_its_neighbours_Å": [2.15, 2.166, 2.182, 2.197, 2.212]}, "saddle": {"change_in_formation_energy_meV": [537, 282, 0, -312, -643], "mean_distance_from_S_to_its_4_nearest_Hf_Å": [2.453, 2.463, 2.477, 2.497, 2.518], "mean_distance_from_an_empty_site_of_O_to_its_neighbours_Å": [2.241, 2.267, 2.292, 2.32, 2.341]}, "barrier_eV": [3.016, 2.928, 2.834, 2.722, 2.593]}, "uniaxial_stress_along_[1 0 0]": {"strain_%": [-1.0, 0.0, 1.0], "stress_GPa": [-3.38, 0.0, 3.15], "volume_change_per_unit_strain": 0.52, "lowest_form": {"change_in_formation_energy_meV": [58, 0, -66], "mean_distance_from_S_to_its_3_nearest_Hf_Å": [2.421, 2.422, 2.425], "mean_distance_from_an_empty_site_of_O_to_its_neighbours_Å": [2.175, 2.182, 2.188]}, "saddle": {"change_in_formation_energy_meV": [60, 0, -84], "mean_distance_from_S_to_its_4_nearest_Hf_Å": [2.47, 2.477, 2.487], "mean_distance_from_an_empty_site_of_O_to_its_neighbours_Å": [2.285, 2.292, 2.302]}, "barrier_eV": [2.836, 2.834, 2.817]}}, "run_times": ["r²SCAN relaxation and search for lower states of the perfect supercell, in the DFT code (144 atoms): 171 s on 16 vCPUs (AMD EPYC).", "r²SCAN relaxation and search for lower states, in the DFT code (143 atoms): 361 s on 16 vCPUs (Intel Xeon).", "r²SCAN relaxations and searches for lower states under strain of the perfect supercell, in the DFT code, 3 runs (144 atoms): 252 to 462 s each on 16 vCPUs (AMD EPYC).", "r²SCAN relaxations and searches for lower states under strain, in the DFT code (143 atoms): 4,354 s on 16 vCPUs (Intel Xeon).", "r²SCAN saddle search and search for lower states, in the DFT code (143 atoms): 941 s on 16 vCPUs (AMD EPYC).", "r²SCAN saddle searches and searches for lower states under strain, in the DFT code (143 atoms): 15,379 s on 16 vCPUs (Intel Xeon).", "HSE06 relaxation and search for lower states of the perfect supercell, in the DFT code (144 atoms): 43 s on one H200.", "HSE06 relaxation and search for lower states, in the DFT code (143 atoms): 44 s on one H100.", "HSE06 saddle search and search for lower states, in the DFT code (143 atoms): 74 s on one H100.", "PBEsol relaxation and search for lower states of the perfect supercell, in the DFT code (144 atoms): 105 s on 8 vCPUs (AMD EPYC).", "PBEsol relaxation and search for lower states, in the DFT code (143 atoms): 140 s on 8 vCPUs (AMD EPYC).", "PBEsol saddle search and search for lower states, in the DFT code (143 atoms): 1,179 s on 8 vCPUs (AMD EPYC)."]}